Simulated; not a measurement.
{"material": "amorphous Hf₅₄La₂₈Mg₁₈ oxide", "family": "amorphous high-κ oxides", "design": {"base": "Hf", "second": "La", "second_percent": 28, "third": "Mg", "third_percent": 18, "fourth": null, "fourth_percent": 0, "nitrogen": 0}, "nominal_atomic_percent": {"Hf": 20.15, "La": 10.45, "Mg": 6.72, "O": 62.69}, "method": "One cell of this glass, which learned potentials quenched from the melt and DFT then relaxed. One cell's values scatter about the glass's. Springs kept the hot anions from pairing. So fast a quench leaves more disorder than a real glass has, and the composition may really crystallise or unmix. VASP then calculated the cells in r²SCAN+rVV10 at one k-point, without spin. A cell counts as relaxed if no force is over 0.15 eV/Å. A learned potential proposes how the ions follow a strain or a field, and directions in which it slides are pinned. That can leave one cell's modulus a fifth too high. The moduli are Voigt's averages, an upper bound. Neighbours are counted within 1.32 times the cation's usual distance to its three nearest anions, and their means are over the cations. The mean bond length averages each kind of bond's median. The formation energy is from the elements' crystals and molecules, whose runs had their own cutoff and k-meshes, with no correction. The electrons' responses are plain r²SCAN's. The spectrum is of independent electrons on a finer mesh, with the empty bands raised by HSE06's shift. Tauc's line is fitted where α is 30,000 to 200,000 per cm, and no gap is given where it ends well below the cells' lowest transitions. The index is at 633 nm, from ε∞ in a finite field, with that spectrum's dispersion.", "check_against_measurements": {"summary": "Against measurements on dense films and bulk glasses of oxides and oxynitrides, this method's mean error, and its root-mean-square error in a change, were: density 1% low and 5% (45 cases); Young's modulus 18% low and 21% (29 cases); index 1% high and 3% (34 cases); dielectric constant κ 3% low and 37% (76 cases); Tauc gap 13% low and 23% (31 cases, and 1 with no value). Over amorphous materials of all sorts, they were 1% high and 2% for 50 bond lengths, and 1% high and 13% for 53 coordination numbers. No formation energy or thermal conductivity was compared.", "properties": {"density": {"bar": "met", "least_change_taken_as_resolved": "12%"}, "Young's modulus": {"bar": "missed, with an error in a change of 21% (23% among films), against a bar of 11% and 64% for predicting no change", "least_change_taken_as_resolved": "26%"}, "refractive index": {"bar": "missed, with an error in a change of 4.1% among films, against a bar of 3.5% and 19% for predicting no change", "least_change_taken_as_resolved": "7%"}, "dielectric constant κ": {"bar": "missed, with an error in a change of 37% (45% among films), against a bar of 15% and 90% for predicting no change", "least_change_taken_as_resolved": "57%"}, "Tauc gap": {"bar": "missed, with an error in a change of 23%, against a bar of 9% and 39% for predicting no change", "least_change_taken_as_resolved": "26%"}, "mean bond length": {"bar": "missed, with an error in a change of 2.7% among films, against a bar of 2% and 22% for predicting no change", "least_change_taken_as_resolved": "4%"}, "mean coordination number": {"bar": "missed, with an error in a change of 13% (15% among films), against a bar of 10% and 69% for predicting no change", "least_change_taken_as_resolved": "17%"}}}, "atoms_in_the_cell": {"Hf": 20, "La": 10, "Mg": 7, "O": 62}, "density_g_per_cm3": 7.828, "youngs_modulus_gpa": 125.273, "mean_coordination": 6.297, "mean_bond_length_angstrom": 2.221, "formation_energy_ev_per_atom": -3.631, "bulk_modulus_gpa": 117.812, "shear_modulus_gpa": 47.352, "failures": [], "structure_from_the_learned_potential": {"cubic_cell_side_angstrom": 10.932, "positions_angstrom": {"Hf": [[10.095, 5.824, 7.287], [2.517, 7.291, 8.896], [10.5, 9.244, 7.564], [5.301, 8.802, 3.382], [5.155, 4.591, 7.324], [1.671, 0.19, 10.196], [7.482, 6.722, 1.345], [1.474, 9.338, 2.066], [4.289, 10.073, 8.466], [0.004, 7.713, 4.35], [2.715, 9.211, 5.337], [0.036, 0.926, 4.38], [7.633, 0.489, 8.482], [3.654, 1.67, 5.525], [6.609, 10.267, 0.742], [4.091, 0.746, 2.294], [5.089, 2.163, 9.846], [2.293, 4.176, 8.376], [10.058, 0.934, 1.287], [2.859, 6.3, 2.468]], "La": [[1.977, 3.218, 1.063], [8.153, 3.933, 9.992], [7.583, 2.721, 5.766], [1.497, 4.178, 4.802], [10.922, 1.843, 7.498], [5.338, 4.344, 3.247], [10.685, 6.896, 0.032], [9.381, 4.1, 2.941], [7.525, 6.772, 5.344], [7.322, 7.791, 8.971]], "Mg": [[7.067, 2.243, 1.493], [9.028, 9.204, 2.289], [5.891, 10.621, 6.037], [4.86, 5.212, 10.714], [4.08, 8.43, 0.223], [8.515, 10.175, 5.008], [4.681, 7.497, 6.854]], "O": [[9.506, 0.051, 3.243], [8.933, 2.574, 1.031], [0.447, 7.745, 8.702], [6.682, 9.387, 4.692], [1.533, 1.794, 5.521], [6.165, 3.523, 0.254], [4.06, 2.101, 0.769], [9.077, 5.432, 1.053], [10.633, 5.872, 4.93], [7.359, 3.089, 3.307], [7.49, 5.836, 3.214], [3.501, 3.365, 6.635], [3.679, 4.857, 1.325], [6.791, 1.067, 10.43], [6.397, 3.347, 8.26], [4.119, 6.914, 9.964], [6.141, 6.355, 7.421], [3.569, 0.735, 9.601], [4.683, 9.681, 1.588], [2.413, 0.115, 1.36], [2.039, 7.871, 3.702], [5.609, 0.755, 8.19], [10.272, 10.734, 6.055], [8.767, 9.778, 8.616], [2.309, 7.779, 1.08], [0.461, 1.666, 10.926], [3.577, 10.819, 6.52], [4.913, 6.982, 2.442], [4.14, 3.951, 9.295], [0.296, 2.12, 2.682], [3.462, 2.292, 3.542], [5.712, 9.385, 10.068], [0.841, 8.477, 6.028], [3.318, 5.255, 4.135], [3.92, 10.351, 3.957], [8.562, 10.596, 0.854], [9.9, 2.563, 5.085], [3.371, 5.895, 7.514], [8.604, 4.921, 6.485], [10.724, 8.116, 2.306], [1.689, 2.418, 8.933], [9.424, 5.711, 9.134], [5.797, 9.099, 7.44], [8.841, 2.046, 8.517], [6.633, 6.09, 10.641], [5.939, 4.534, 5.487], [7.058, 8.663, 2.097], [0.285, 10.056, 0.58], [2.807, 9.26, 9.796], [6.106, 0.717, 2.134], [1.256, 10.224, 3.95], [0.661, 4.378, 7.117], [8.627, 7.907, 0.192], [7.705, 0.409, 6.467], [5.569, 1.544, 5.287], [3.135, 8.545, 7.38], [1.613, 5.503, 9.705], [0.636, 10.685, 8.527], [9.096, 8.403, 4.298], [9.178, 7.635, 6.978], [4.331, 8.013, 5.035], [1.142, 5.063, 2.41]]}}, "structure_relaxed_by_dft": {"cubic_cell_side_angstrom": 10.909, "positions_angstrom": {"Hf": [[10.073, 5.82, 7.252], [2.501, 7.28, 8.909], [10.484, 9.226, 7.546], [5.268, 8.811, 3.366], [5.135, 4.582, 7.316], [1.684, 0.202, 10.17], [7.463, 6.719, 1.348], [1.492, 9.324, 2.054], [4.303, 10.03, 8.469], [0.02, 7.718, 4.325], [2.72, 9.178, 5.344], [0.031, 0.908, 4.366], [7.625, 0.481, 8.472], [3.649, 1.652, 5.533], [6.578, 10.267, 0.743], [4.056, 0.777, 2.288], [5.079, 2.16, 9.816], [2.287, 4.172, 8.362], [10.051, 0.932, 1.284], [2.838, 6.286, 2.441]], "La": [[1.951, 3.262, 0.977], [8.133, 3.922, 9.982], [7.571, 2.719, 5.775], [1.507, 4.136, 4.792], [10.907, 1.827, 7.491], [5.316, 4.293, 3.23], [10.685, 6.865, 0.069], [9.371, 4.102, 2.949], [7.477, 6.783, 5.328], [7.334, 7.756, 8.952]], "Mg": [[7.079, 2.227, 1.504], [9.009, 9.178, 2.237], [5.883, 10.604, 6.048], [4.86, 5.197, 10.696], [4.087, 8.383, 0.242], [8.487, 10.147, 4.976], [4.661, 7.47, 6.859]], "O": [[9.482, 0.029, 3.233], [8.933, 2.582, 1.031], [0.438, 7.693, 8.674], [6.652, 9.381, 4.677], [1.539, 1.739, 5.516], [6.154, 3.524, 0.283], [4.037, 2.115, 0.76], [9.054, 5.425, 1.061], [10.661, 5.87, 4.925], [7.36, 3.075, 3.318], [7.436, 5.831, 3.207], [3.477, 3.355, 6.629], [3.683, 4.84, 1.323], [6.773, 1.073, 10.406], [6.375, 3.335, 8.254], [4.135, 6.894, 9.933], [6.13, 6.332, 7.416], [3.59, 0.72, 9.589], [4.641, 9.698, 1.568], [2.387, 0.137, 1.351], [2.062, 7.865, 3.67], [5.603, 0.748, 8.164], [10.245, 10.692, 6.043], [8.762, 9.759, 8.609], [2.276, 7.748, 1.031], [0.436, 1.669, 10.868], [3.609, 10.768, 6.507], [4.87, 7.017, 2.368], [4.131, 3.94, 9.285], [0.301, 2.111, 2.678], [3.459, 2.315, 3.556], [5.716, 9.351, 10.05], [0.851, 8.451, 6.021], [3.292, 5.252, 4.116], [3.871, 10.337, 3.939], [8.528, 10.605, 0.858], [9.899, 2.547, 5.098], [3.348, 5.879, 7.514], [8.58, 4.927, 6.429], [10.715, 8.114, 2.29], [1.73, 2.399, 8.941], [9.371, 5.706, 9.097], [5.806, 9.06, 7.425], [8.828, 2.049, 8.485], [6.631, 6.084, 10.615], [5.897, 4.515, 5.477], [7.019, 8.667, 2.092], [0.28, 10.046, 0.579], [2.805, 9.238, 9.792], [6.07, 0.733, 2.145], [1.225, 10.167, 3.951], [0.65, 4.353, 7.122], [8.627, 7.921, 0.24], [7.696, 0.402, 6.46], [5.56, 1.537, 5.273], [3.128, 8.518, 7.384], [1.614, 5.46, 9.748], [0.657, 10.647, 8.5], [9.069, 8.368, 4.273], [9.149, 7.631, 6.953], [4.341, 7.986, 5.027], [1.114, 5.091, 2.33]]}}, "run_times": ["melt and quench on the learned potential PET-MAD-S 1.6 (with VASP's single points, to correct its pressure), 6 runs (97 to 104 atoms): 7,491 to 9,339 s each on 4 vCPUs (AMD EPYC).", "r²SCAN+rVV10 relaxation in VASP, 6 runs (97 to 104 atoms): 344 to 1,194 s each on 16 vCPUs (AMD EPYC, Intel Xeon).", "r²SCAN response to a field in VASP, 4 runs (97 to 104 atoms): 2,449 to 3,075 s each on 16 vCPUs (AMD EPYC).", "r²SCAN+rVV10 force constants in VASP, 4 runs (97 to 104 atoms): 813 to 1,900 s each on 16 vCPUs (AMD EPYC, Intel Xeon).", "r²SCAN+rVV10 elastic constants in VASP, 6 runs (97 to 104 atoms): 991 to 3,153 s each on 16 vCPUs (AMD EPYC, Intel Xeon).", "HSE06 levels in VASP, 4 runs (97 to 104 atoms): 376 to 604 s each on 16 vCPUs (AMD EPYC).", "r²SCAN optical spectrum in VASP, 4 runs (97 to 104 atoms): 721 to 1,415 s each on 16 vCPUs (AMD EPYC, Intel Xeon)."]}